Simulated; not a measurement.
{"formula": "C14H11FN2O3", "space_group": "Cc", "property": "electric field gradients and quadrupole couplings", "method": {"name": "r²SCAN+rVV10", "program": "dft", "known_error": "In our tests on 74 crystals, 83 quadrupole couplings of various elements lay typically 10% from the measured ones, and within 25% four times in five, though small ones can be far off."}, "notes": ["The gradients are for atoms at rest. Vzz is the tensor's principal value of largest size. A coupling is the size of eQVzz/h, for the isotope's tabulated quadrupole moment Q (Stone, IAEA, INDC(NDS)-0833, 2021). A site's number counts its element's sites in the structure's order.", "Our tests had no ²H, and no ¹⁴N in a molecule. Where water or a CH₃, NH₃ or NH₄ group turns, a measured coupling is an average, and can be far smaller."], "caution": "The crystal's structure or ground state is in some doubt; see the notes after the results.", "values": {"sites": {"C1": {"Vzz_1e21_V_per_m2": 4.87, "asymmetry": 0.06}, "C2": {"Vzz_1e21_V_per_m2": 2.39, "asymmetry": 0.29}, "C3": {"Vzz_1e21_V_per_m2": -2.05, "asymmetry": 0.48}, "C4": {"Vzz_1e21_V_per_m2": -2.81, "asymmetry": 0.29}, "C5": {"Vzz_1e21_V_per_m2": 3.21, "asymmetry": 0.13}, "C6": {"Vzz_1e21_V_per_m2": -3.32, "asymmetry": 0.33}, "C7": {"Vzz_1e21_V_per_m2": 1.35, "asymmetry": 0.51}, "C8": {"Vzz_1e21_V_per_m2": 5.03, "asymmetry": 0.32}, "C9": {"Vzz_1e21_V_per_m2": 3.2, "asymmetry": 0.08}, "C10": {"Vzz_1e21_V_per_m2": 2.24, "asymmetry": 0.31}, "C11": {"Vzz_1e21_V_per_m2": 2.93, "asymmetry": 0.06}, "C12": {"Vzz_1e21_V_per_m2": -4.41, "asymmetry": 0.8}, "C13": {"Vzz_1e21_V_per_m2": 3.01, "asymmetry": 0.27}, "C14": {"Vzz_1e21_V_per_m2": -1.85, "asymmetry": 0.49}, "H1": {"Vzz_1e21_V_per_m2": 2.77, "asymmetry": 0.08, "isotope": "2H", "quadrupole_coupling_size_MHz": 0.191, "highest_NQR_line_MHz": 0.147}, "H2": {"Vzz_1e21_V_per_m2": 2.64, "asymmetry": 0.07, "isotope": "2H", "quadrupole_coupling_size_MHz": 0.182, "highest_NQR_line_MHz": 0.14}, "H3": {"Vzz_1e21_V_per_m2": 2.87, "asymmetry": 0.06, "isotope": "2H", "quadrupole_coupling_size_MHz": 0.198, "highest_NQR_line_MHz": 0.151}, "H4": {"Vzz_1e21_V_per_m2": 2.45, "asymmetry": 0.05, "isotope": "2H", "quadrupole_coupling_size_MHz": 0.17, "highest_NQR_line_MHz": 0.129}, "H5": {"Vzz_1e21_V_per_m2": 2.73, "asymmetry": 0.19, "isotope": "2H", "quadrupole_coupling_size_MHz": 0.189, "highest_NQR_line_MHz": 0.151}, "H6": {"Vzz_1e21_V_per_m2": 2.86, "asymmetry": 0.05, "isotope": "2H", "quadrupole_coupling_size_MHz": 0.198, "highest_NQR_line_MHz": 0.151}, "H7": {"Vzz_1e21_V_per_m2": 2.88, "asymmetry": 0.08, "isotope": "2H", "quadrupole_coupling_size_MHz": 0.199, "highest_NQR_line_MHz": 0.153}, "H8": {"Vzz_1e21_V_per_m2": 2.83, "asymmetry": 0.07, "isotope": "2H", "quadrupole_coupling_size_MHz": 0.196, "highest_NQR_line_MHz": 0.15}, "H9": {"Vzz_1e21_V_per_m2": 2.88, "asymmetry": 0.03, "isotope": "2H", "quadrupole_coupling_size_MHz": 0.199, "highest_NQR_line_MHz": 0.151}, "H10": {"Vzz_1e21_V_per_m2": 2.64, "asymmetry": 0.09, "isotope": "2H", "quadrupole_coupling_size_MHz": 0.183, "highest_NQR_line_MHz": 0.141}, "H11": {"Vzz_1e21_V_per_m2": 2.92, "asymmetry": 0.06, "isotope": "2H", "quadrupole_coupling_size_MHz": 0.202, "highest_NQR_line_MHz": 0.154}, "O1": {"Vzz_1e21_V_per_m2": 17.1, "asymmetry": 0.67, "isotope": "17O", "quadrupole_coupling_size_MHz": 10.6, "highest_NQR_line_MHz": 2.96}, "O2": {"Vzz_1e21_V_per_m2": 13.1, "asymmetry": 0.4, "isotope": "17O", "quadrupole_coupling_size_MHz": 8.12, "highest_NQR_line_MHz": 2.37}, "O3": {"Vzz_1e21_V_per_m2": -15.7, "asymmetry": 0.09, "isotope": "17O", "quadrupole_coupling_size_MHz": 9.74, "highest_NQR_line_MHz": 2.92}, "N1": {"Vzz_1e21_V_per_m2": -10.2, "asymmetry": 0.18, "Vzz_axis": "at 58° to its shortest bond (to N)", "isotope": "14N", "quadrupole_coupling_size_MHz": 5.05, "highest_NQR_line_MHz": 4.02}, "N2": {"Vzz_1e21_V_per_m2": -10.8, "asymmetry": 0.3, "Vzz_axis": "at 60° to its shortest bond (to N)", "isotope": "14N", "quadrupole_coupling_size_MHz": 5.31, "highest_NQR_line_MHz": 4.39}, "F": {"Vzz_1e21_V_per_m2": 27.4, "asymmetry": 0.2}}}, "structure": {"cell": {"a": 10.335, "b": 13.464, "c": 8.184, "beta": 90.11}, "sites": [["C", "4a", 0, 0.0002, 0], ["C", "4a", 0.015, 0.1955, 0.888], ["C", "4a", 0.0187, 0.2963, 0.8396], ["C", "4a", 0.0648, 0.1664, 0.0369], ["C", "4a", 0.0694, 0.3674, 0.9438], ["C", "4a", 0.1185, 0.2389, 0.1433], ["C", "4a", 0.1194, 0.3396, 0.0959], ["C", "4a", 0.1706, 0.4134, 0.2056], ["C", "4a", 0.2736, 0.1268, 0.6505], ["C", "4a", 0.291, 0.2277, 0.6766], ["C", "4a", 0.3109, 0.0587, 0.7707], ["C", "4a", 0.3452, 0.2592, 0.8221], ["C", "4a", 0.3663, 0.0916, 0.9147], ["C", "4a", 0.3844, 0.1933, 0.9447], ["H", "4a", 0.0035, 0.0685, 0.5697], ["H", "4a", 0.0475, -0.0114, 0.8823], ["H", "4a", 0.0718, 0.4447, 0.9068], ["H", "4a", 0.1692, 0.4909, 0.1615], ["H", "4a", 0.1955, 0.2718, 0.341], ["H", "4a", 0.2309, 0.1016, 0.537], ["H", "4a", 0.2626, 0.2834, 0.5881], ["H", "4a", 0.2959, 0.0201, 0.2514], ["H", "4a", 0.3953, 0.0399, 1.009], ["H", "4a", 0.3996, 0.4773, 0.4804], ["H", "4a", 0.4724, 0.3579, 0.3055], ["O", "4a", 0.067, 0.0731, 0.095], ["O", "4a", 0.1652, 0.2097, 0.2865], ["O", "4a", 0.2137, 0.3941, 0.3433], ["N", "4a", 0.4333, 0.2333, 0.0907], ["N", "4a", 0.4749, 0.1683, 0.1891], ["F", "4a", 0.3598, 0.3573, 0.8447]], "relaxed_in": "r²SCAN+rVV10", "starting_structure": "a measured one from the Crystallography Open Database"}, "ground_state": {"method": "r²SCAN+rVV10", "program": "dft", "energy_above_hull_meV_per_atom": 335, "magnetic_order": "none"}, "notes_on_the_results": {"notes": ["By Löwdin's projections, N1's p orbital along the axis of Vzz holds 1.55 electrons, and the two across it 1.08 each on average; N2's p orbital along the axis of Vzz holds 1.56 electrons, and the two across it 1.06 each on average. These counts move charge from anions to cations, so they compare only between sites with like neighbours, and to about 0.03 electron. In our tests such counts followed large changes of a gradient, but not always those of about 10%.", "The remaining notes are on the crystal's structure and ground state.", "Its volume ends 8% smaller than in the measured structure from which it began. The calculation leaves out thermal and zero-point expansion.", "In our tests on crystals of molecules, so narrow a gap in r²SCAN+rVV10 was typically 25 to 40% narrower than HSE06's, which may itself be too narrow."]}, "run_times": {"this_property": ["r²SCAN+rVV10 single point with electric field gradients (62 atoms, 72 k-points): 37 s on 16 vCPUs (Intel Xeon).", "r²SCAN+rVV10 single point (62 atoms, 72 k-points): 48 s on 16 vCPUs (Intel Xeon).", "Together these used 23 vCPU-minutes."]}}